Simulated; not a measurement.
{"material": "amorphous Al₅₉Si₂₄Li₁₇ oxide", "nominal_atomic_percent": {"Al": 24.08, "Li": 6.94, "O": 59.18, "Si": 9.8}, "how_its_cells_were_made": "The learned potential PET-MAD-S 1.6 cooled 6 melts of about 101 atoms (starting temperature 4000 to 4300 K) at 110 to 120 K/ps, with its pressure corrected to DFT's, to 45% of their starting temperature, and then to 300 K in a few ps. VASP, in r²SCAN+rVV10 without spin, then relaxed each glass's atoms and volume at 0 K. Springs kept the hot anions from pairing. So fast a quench leaves more disorder than a real glass has, and the composition may really crystallise or unmix.", "cell": "Number 3 of 6. One cell's values scatter about the glass's.", "atoms_in_the_cell": {"Al": 25, "Li": 7, "O": 61, "Si": 10}, "structure": {"method": "A learned potential's quench, last relaxed in r²SCAN+rVV10 by our DFT code.", "cubic_cell_side_angstrom": 10.603, "positions_angstrom": {"Al": [[5.07, 4.72, 8.48], [9.69, 4.11, 6.17], [2.07, 7.99, 7.61], [1.08, 6.33, 1.24], [6.62, 4.41, 1.96], [7.69, 1.38, 2.12], [7.39, 2.82, 9.91], [2.18, 3.68, 10.12], [8.57, 0.08, 5.57], [6.21, 7.4, 1.51], [4.77, 2.31, 2.18], [3.3, 1.9, 7.99], [9.87, 7.79, 9.46], [1.25, 0.27, 6.03], [8.92, 0.15, 8.91], [0.24, 0.97, 0.88], [8.61, 5.72, 0.02], [1.4, 9.41, 1.85], [6.92, 5.37, 5.17], [6.67, 7.71, 9.03], [4.27, 9.57, 3.52], [3.33, 0.61, 0.09], [5.7, 9.95, 0.76], [9.98, 10.23, 3.49], [4.01, 5.19, 0.73]], "Li": [[3.55, 7.63, 2.21], [10.04, 2.07, 4.06], [7.55, 5.28, 7.99], [4.67, 7.08, 6.89], [6.84, 0.63, 7.56], [8.47, 9.28, 1.03], [2.25, 4.19, 3.21]], "O": [[7.12, 5.77, 0.93], [0.5, 5.02, 6.59], [2.33, 1.09, 4.96], [8.72, 10.34, 7.25], [1.2, 3.5, 8.7], [0.84, 9.04, 3.63], [5.32, 5.09, 6.02], [3.86, 4.58, 9.71], [3.6, 8.7, 7.87], [6.4, 8.34, 0.03], [8.31, 6.79, 9.16], [4.67, 0.94, 1.15], [0.83, 5.47, 2.77], [2.84, 10.37, 2.76], [3.12, 2.44, 2.83], [7.22, 0.02, 1.21], [1.63, 1.27, 7.48], [7.1, 1.13, 5.7], [8.97, 3.97, 10.13], [2.75, 6.43, 7.05], [4.84, 2.59, 5.16], [9.25, 6.48, 3.83], [8.78, 9.1, 4.48], [9.92, 2.6, 7.07], [3.35, 8.23, 4.19], [9.29, 1.85, 1.18], [0.77, 2.94, 0.62], [4.7, 6.52, 1.49], [5.02, 10.59, 4.64], [9.98, 3.91, 4.4], [8.66, 0.87, 3.53], [7.0, 7.13, 5.0], [1.74, 0.05, 0.5], [0.74, 1.28, 2.81], [6.16, 9.17, 8.12], [1.9, 7.83, 1.4], [5.09, 8.94, 2.13], [4.86, 3.98, 1.7], [6.91, 4.64, 3.61], [10.26, 9.96, 1.69], [4.48, 0.64, 7.72], [3.97, 3.47, 7.41], [6.17, 1.82, 3.2], [6.52, 3.89, 8.9], [1.64, 9.09, 6.13], [0.71, 7.86, 8.59], [7.6, 1.27, 9.22], [7.59, 7.92, 2.47], [1.37, 6.75, 4.93], [8.13, 4.82, 6.31], [2.83, 4.49, 5.22], [9.33, 4.45, 1.92], [4.4, 9.97, 9.98], [2.22, 5.07, 0.73], [5.7, 6.39, 8.37], [10.33, 0.4, 5.2], [10.17, 6.58, 0.28], [3.07, 2.07, 9.75], [10.38, 1.21, 9.36], [9.13, 9.3, 9.84], [7.07, 2.88, 1.09]], "Si": [[4.25, 3.9, 5.85], [9.96, 5.12, 3.33], [4.68, 9.76, 8.36], [0.38, 2.22, 8.2], [9.81, 3.34, 0.82], [1.83, 5.61, 6.0], [8.11, 7.68, 3.98], [1.81, 8.27, 4.68], [5.84, 1.35, 4.75], [2.25, 1.19, 3.38]]}}, "density": {"method": "The volume that VASP's r²SCAN+rVV10 gave after the learned potential's quench.", "known_error": "It was 4% from the measured density (root mean square) in 45 oxide glasses and dense films.", "g_per_cm3": 2.76}, "thermal_conductivity": {"method": "Calculated by the harmonic theory of Allen and Feldman, in r²SCAN+rVV10 without spin, by our plane-wave PAW DFT code. That relaxed the cell's atoms again at its volume, to 0.003 eV/Å, and found its force constants by perturbation theory, at 500 eV and Γ. They were interpolated to 4×4×4 wavevectors, with the long-ranged forces of the Born charges. A mode's diffusivity sums its couplings to the others by the heat flux, and we gave that sum's delta function a Gaussian's standard deviation of 1.4 meV, which is four spacings of the lower half of the modes. The modes have Bose–Einstein statistics, and the structure is frozen at every temperature. Anharmonicity, the long free paths of sound waves, any electrons' heat and a film's interfaces are left out.", "known_error": "It usually reads low, and it failed its check on films. For about 55 bulk oxide glasses at room temperature, it gave a median 0.8 of the measured value, and 0.65 to 1.1 for eight in ten. About a quarter of those were measured as diffusivities, which we multiplied by our own heat capacities. For 19 oxide and nitride films the median was 0.8 too, but that range was 0.5 to 1.6, and it predicted the changes between one laboratory's films no better than assuming none. In–Zn and In–Ga–Zn oxides read 0.45 to 0.75, and no oxide of Hf or Zr could be checked. Other temperatures are nearly unchecked, and the cold values can be much lower still, as Si₃N₄'s was at 100 K.", "at_300_k_w_per_m_k": 1.3, "along_x_y_and_z_at_300_k_w_per_m_k": [1.35, 1.35, 1.19], "by_temperature_w_per_m_k": {"100 K": 0.545, "150 K": 0.829, "200 K": 1.04, "250 K": 1.19, "300 K": 1.3, "400 K": 1.44, "500 K": 1.52, "600 K": 1.58}}, "dielectric_response": {"method": "Perturbation theory in r²SCAN+rVV10 by our DFT code, on a shifted 2×2×2 mesh, with the ions' part from the harmonic modes at Γ. One soft mode can dominate that part in a cell.", "known_error": "These weren't themselves checked against measurements. In 356 oxide cells both constants were a median 2% above those of a method in VASP, whose static constant erred by about 25% against measured oxides. That one was 1.6 to 1.8 times too high for five of nine films with much La or Zr, and only 0.4 to 0.6 of the four highest measured constants, those of Nb₂O₅, SrTa₂O₆, LaLuO₃ and a bismuth borate.", "electronic_dielectric_constant": 2.58, "static_dielectric_constant": 7.41, "mean_born_charges_e": {"Al": 2.71, "Li": 1.05, "O": -1.74, "Si": 3.12}}, "run_times": ["r²SCAN+rVV10 relaxation, perturbation theory with a field and Allen–Feldman sums in our DFT code (103 atoms): 351 s on 16 vCPUs (AMD EPYC)."]}